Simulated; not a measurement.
{"material": "amorphous Si₈₄Ba₆Al₅B₅ oxynitride with 41% N", "nominal_atomic_percent": {"Al": 1.95, "B": 1.95, "Ba": 2.34, "N": 25.04, "O": 36.03, "Si": 32.7}, "how_its_cells_were_made": "The learned potential PET-MAD-S 1.6 cooled 6 melts of about 102 atoms (starting temperature 4000 to 4300 K) at 110 to 120 K/ps, with its pressure corrected to DFT's, to 45% of their starting temperature, and then to 300 K in a few ps. VASP, in r²SCAN+rVV10 without spin, then relaxed each glass's atoms and volume at 0 K. Springs kept the hot anions from pairing. So fast a quench leaves more disorder than a real glass has, and the composition may really crystallise or unmix.", "cell": "Number 3 of 6. One cell's values scatter about the glass's.", "atoms_in_the_cell": {"Al": 2, "B": 2, "Ba": 2, "N": 26, "O": 37, "Si": 34}, "structure": {"method": "A learned potential's quench, last relaxed in r²SCAN+rVV10 by our DFT code.", "cubic_cell_side_angstrom": 11.031, "positions_angstrom": {"Al": [[3.63, 5.33, 2.22], [2.85, 1.48, 0.0]], "B": [[0.13, 1.88, 10.21], [1.5, 5.67, 5.32]], "Ba": [[4.01, 1.49, 3.68], [1.76, 5.74, 8.25]], "N": [[4.61, 6.65, 7.88], [4.96, 9.25, 3.33], [9.9, 2.65, 10.14], [2.96, 5.89, 5.55], [9.21, 9.09, 0.47], [9.48, 8.53, 5.7], [6.32, 0.17, 9.6], [1.96, 0.64, 1.97], [2.71, 7.94, 9.52], [3.46, 8.42, 6.62], [1.2, 2.28, 0.05], [7.25, 8.87, 5.02], [10.0, 0.91, 1.17], [4.23, 3.23, 5.9], [10.47, 6.57, 7.31], [7.36, 1.94, 10.84], [7.73, 9.65, 7.7], [2.4, 5.94, 0.74], [4.56, 2.19, 10.8], [8.51, 0.16, 5.49], [9.6, 9.86, 3.16], [1.39, 4.22, 5.57], [6.17, 4.8, 10.12], [4.83, 6.8, 10.71], [5.96, 2.66, 8.37], [6.6, 0.52, 3.46]], "O": [[0.92, 8.79, 6.26], [2.66, 10.85, 5.62], [5.29, 5.04, 1.7], [0.13, 3.66, 8.0], [7.31, 6.79, 0.86], [0.18, 0.72, 9.53], [3.26, 4.13, 3.48], [0.25, 4.92, 10.21], [7.72, 2.68, 4.75], [0.13, 7.21, 0.1], [0.48, 9.71, 0.88], [0.0, 9.14, 9.33], [6.99, 9.28, 1.7], [5.07, 9.27, 8.51], [8.96, 4.95, 8.81], [8.53, 4.75, 6.25], [0.59, 6.6, 4.96], [10.96, 5.2, 1.82], [6.99, 8.59, 10.09], [3.95, 4.41, 9.16], [1.41, 1.82, 6.7], [8.98, 3.4, 1.55], [0.27, 2.77, 2.69], [7.75, 6.94, 7.29], [5.34, 7.05, 5.16], [2.4, 8.85, 4.07], [8.33, 1.29, 8.03], [5.29, 0.11, 1.24], [9.55, 4.41, 3.89], [2.75, 10.8, 10.67], [10.12, 2.69, 5.8], [3.87, 1.19, 7.59], [3.74, 6.91, 2.9], [10.29, 10.72, 7.38], [5.99, 1.21, 6.02], [1.85, 10.59, 8.01], [2.92, 8.92, 1.45]], "Si": [[5.83, 8.4, 4.48], [3.2, 7.2, 10.91], [7.64, 8.38, 0.52], [10.84, 7.6, 6.05], [8.72, 10.99, 7.16], [6.09, 10.37, 2.47], [2.47, 0.67, 7.01], [5.04, 2.19, 6.94], [7.22, 1.12, 4.88], [0.33, 10.52, 8.54], [8.0, 8.36, 6.56], [0.47, 3.11, 6.47], [0.7, 5.76, 0.52], [4.12, 6.89, 6.24], [10.7, 8.68, 10.83], [6.02, 5.81, 0.5], [2.33, 9.23, 5.65], [8.99, 5.82, 7.4], [8.86, 9.72, 4.59], [10.18, 3.95, 2.49], [3.46, 8.44, 2.94], [4.97, 5.77, 9.29], [5.83, 1.01, 11.03], [2.07, 10.29, 0.99], [3.16, 4.21, 5.15], [8.94, 3.63, 5.18], [7.14, 1.59, 9.07], [0.61, 1.63, 1.57], [10.21, 4.06, 9.3], [3.87, 8.25, 8.32], [8.94, 2.19, 0.45], [9.81, 10.28, 1.63], [5.17, 3.41, 9.72], [6.55, 9.67, 8.97]]}}, "density": {"method": "The volume that VASP's r²SCAN+rVV10 gave after the learned potential's quench.", "known_error": "It was 4% from the measured density (root mean square) in 45 oxide glasses and dense films.", "g_per_cm3": 2.8}, "thermal_conductivity": {"method": "Calculated by the harmonic theory of Allen and Feldman, in r²SCAN+rVV10 without spin, by our plane-wave PAW DFT code. That relaxed the cell's atoms again at its volume, to 0.003 eV/Å, and found its force constants by perturbation theory, at 500 eV and Γ. They were interpolated to 4×4×4 wavevectors, with the long-ranged forces of the Born charges. A mode's diffusivity sums its couplings to the others by the heat flux, and we gave that sum's delta function a Gaussian's standard deviation of 1.5 meV, which is four spacings of the lower half of the modes. The modes have Bose–Einstein statistics, and the structure is frozen at every temperature. Anharmonicity, the long free paths of sound waves, any electrons' heat and a film's interfaces are left out.", "known_error": "It usually reads low, and it failed its check on films. For about 55 bulk oxide glasses at room temperature, it gave a median 0.8 of the measured value, and 0.65 to 1.1 for eight in ten. About a quarter of those were measured as diffusivities, which we multiplied by our own heat capacities. For 19 oxide and nitride films the median was 0.8 too, but that range was 0.5 to 1.6, and it predicted the changes between one laboratory's films no better than assuming none. In–Zn and In–Ga–Zn oxides read 0.45 to 0.75, and no oxide of Hf or Zr could be checked. Other temperatures are nearly unchecked, and the cold values can be much lower still, as Si₃N₄'s was at 100 K.", "at_300_k_w_per_m_k": 1.0, "along_x_y_and_z_at_300_k_w_per_m_k": [0.928, 1.06, 1.02], "by_temperature_w_per_m_k": {"100 K": 0.433, "150 K": 0.647, "200 K": 0.802, "250 K": 0.917, "300 K": 1.0, "400 K": 1.12, "500 K": 1.19, "600 K": 1.24}}, "dielectric_response": {"method": "Perturbation theory in r²SCAN+rVV10 by our DFT code, on a shifted 2×2×2 mesh, with the ions' part from the harmonic modes at Γ. One soft mode can dominate that part in a cell.", "known_error": "These weren't themselves checked against measurements. In 356 oxide cells both constants were a median 2% above those of a method in VASP, whose static constant erred by about 25% against measured oxides. That one was 1.6 to 1.8 times too high for five of nine films with much La or Zr, and only 0.4 to 0.6 of the four highest measured constants, those of Nb₂O₅, SrTa₂O₆, LaLuO₃ and a bismuth borate.", "electronic_dielectric_constant": 2.95, "static_dielectric_constant": 6.78, "mean_born_charges_e": {"Al": 2.62, "B": 2.05, "Ba": 2.58, "N": -2.15, "O": -1.82, "Si": 3.2}}, "run_times": ["r²SCAN+rVV10 relaxation, perturbation theory with a field and Allen–Feldman sums in our DFT code (103 atoms): 399 s on 16 vCPUs (AMD EPYC)."]}